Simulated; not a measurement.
{"formula": "Tl(NH3)2Br", "space_group": "C2/c", "property": "effective masses", "method": {"name": "r²SCAN+rVV10 without spin–orbit coupling or phonons, as the bare bands' conductivity masses, averaged over each edge's carriers at 300 K", "program": "The DFT code and BoltzTraP2 26.3.1"}, "notes": ["A carrier's mass is the harmonic mean over directions.", "The distance to the next band is the least at one k-point, among the states within 0.1 eV of the edge.", "Spin–orbit coupling on its heavy atoms can change the masses markedly.", "Coordinates of k are in the reciprocal axes of the conventional cell.", "The remaining notes are on the crystal's structure and ground state.", "Without spin–orbit coupling, the gap in r²SCAN+rVV10 of a halide of Tl or Pb is typically about 10% too narrow.", "With spin–orbit coupling a gap in r²SCAN+rVV10 is usually too narrow, so it needn't be nearer the real one than the gap without."], "caution": "Some of these results are doubtful; see the notes after them.", "values": {"electron_mass_mₑ": 0.84, "electron_masses_by_direction_mₑ": {"along a": 0.73, "along b": 0.78, "normal to the ab plane": 1.1}, "electron_density_of_states_mass_mₑ": 2.1, "effective_density_of_conduction_states_at_300_K_per_cm3": 7.8e+19, "conduction_bottom_at": "near k = (0.49, 0.52, 0.21)", "distance_to_the_next_conduction_band_eV": 0.51, "hole_mass_mₑ": 3.7, "hole_masses_by_direction_mₑ": {"along b": 1.9, "at 5° from c": 4.7, "at 5° from the normal to the bc plane": 15}, "hole_density_of_states_mass_mₑ": 7.0, "effective_density_of_valence_states_at_300_K_per_cm3": 4.7e+20, "valence_top_at": "near k = (0.02, 0.52, −0.02)", "distance_to_the_next_valence_band_eV": 0.0}, "structure": {"cell": {"a": 9.879, "b": 9.088, "c": 6.069, "beta": 80.72}, "sites": [["Tl", "4e", 0, 0.1577, 0.25], ["N", "8f", 0.1787, 0.3701, 0.1913], ["H", "8f", 0.1312, 0.466, 0.2455], ["H", "8f", 0.2112, 0.3811, 0.0248], ["H", "8f", 0.2373, 0.1457, 0.7339], ["Br", "4e", 0, 0.7132, 0.25]], "relaxed_in": "r²SCAN+rVV10", "starting_structure": "a calculated one from the Alexandria database"}, "ground_state": {"method": "r²SCAN+rVV10", "program": "dft", "energy_above_hull_meV_per_atom": 12, "magnetic_order": "none"}, "notes_on_the_results": {"on_the_method": {"known_error": "We have no test on bands as narrow as its holes', whose masses depend strongly on the functional, and whose real carriers often hop as small polarons."}}, "run_times": {"this_property": ["r²SCAN+rVV10 single point with band energies, 5 runs (20 atoms, 36 k-points): from 7 s (bands at 291 k-points) to 33 s (bands at 320 k-points) on 16 vCPUs, summing to 78 s.", "r²SCAN+rVV10 single point with band energies (20 atoms, 36 k-points, bands at 2 k-points): 4 s on 4 vCPUs (AMD EPYC).", "BoltzTraP2, band interpolation and Boltzmann transport (20 atoms, 4 bands, 590 irreducible k-points): 5 s on 4 vCPUs (AMD EPYC).", "Together these used 21 vCPU-minutes."]}}